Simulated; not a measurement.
{"formula": "Li2Mn3I8", "space_group": "R-3m", "property": "orbital make-up of the electronic states", "method": {"name": "r²SCAN+U+rVV10 (U = 1.7 eV on Mn), with Löwdin's projections of the states", "program": "our DFT code", "known_error": "In our tests on eleven compounds of Cr to Ni, VASP's U, which acts on other orbitals than our DFT code's, gave the d states 1 to 9 points more of the valence edge, in one made the lowest empty state another band's, and moved the d states' centre up by up to 0.4 eV and the anion's p down by up to 0.6 in the five where those were compared, while another choice of orbitals often changes a share by 10 to 60% of itself."}, "notes": ["Our DFT code projects the states on free atoms' orbitals, made orthogonal by Löwdin's method, and our own script averages over energy, so counts and shares are approximate.", "A shell's centre is the mean energy of the middle 80% of its filled states, over all its element's atoms, and its marks are the means around their 10% and 90% points. Its count includes its share of the bonds, so a formally empty shell has one too.", "Energies are from the valence-band top, and states are counted down to −12 eV, or −17 for I 5p. A shell may have gaps between its marks, so its centre is a mean and needn't be a level. Weight in a distant band can pull a mark far out, and the centre too.", "The U lowers the filled states of the shell that it acts on and raises the empty ones, so these figures depend on its size.", "The shares of the highest filled and the lowest empty state are means over any states that are degenerate with them. Those within 0.3 eV can differ, since a flatter band nearby can outweigh that state.", "The rest of the states lies in shells that aren't named, such as most elements' outer s, or in no orbital, as between the atoms. Most metals' empty p shells aren't projected on, so their neighbours' counts and shares take in part of that weight.", "These states are calculated without spin–orbit coupling, which would split I 5p.", "The remaining notes are on the crystal's structure and ground state.", "In our tests on five chlorides and bromides, the gap in r²SCAN with a U was up to 1.5 eV too narrow.", "With spin–orbit coupling a gap in r²SCAN+U+rVV10 is usually too narrow, so it needn't be nearer the real one than the gap without.", "r²SCAN+U+rVV10 can choose the wrong magnetic order, or give one to a crystal that really has none."], "caution": "The crystal's structure or ground state is in some doubt; see the notes after the results.", "values": {"filled_shells": {"Mn 3d": {"electrons_per_atom": 5.3, "centre_eV": -3.9, "lower_mark_eV": -4.4, "upper_mark_eV": -1.9}, "I 5p": {"electrons_per_atom": 5.6, "centre_eV": -1.89, "lower_mark_eV": -3.7, "upper_mark_eV": -0.5}}, "shares_within_0.3_eV_of_the_valence_band_top_percent": {"I 5p": 88, "Mn 3d": 11, "the rest": 1}, "shares_within_0.3_eV_of_the_conduction_band_bottom_percent": {"Mn 3d": 79, "I 5p": 3, "the rest": 18}, "shares_of_the_highest_filled_state_percent": {"I 5p": 88, "Mn 3d": 11}, "shares_of_the_lowest_empty_state_percent": {"Mn 3d": 79, "I 5p": 1, "the rest": 20}}, "structure": {"cell": {"a": 8.297, "c": 22.064}, "sites": [["Li", "6c", 0, 0, 0.3191], ["Mn", "9d", 0.5, 0, 0.5], ["I", "6c", 0, 0, 0.092], ["I", "18h", 0.1645, 0.8355, 0.2431]], "relaxed_in": "r²SCAN+U+rVV10 (U = 1.7 eV on Mn)", "starting_structure": "a calculated one, made by putting other elements into a structure from the Materials Project or the Crystallography Open Database and relaxing it with the learned potential PET-OMat"}, "ground_state": {"method": "r²SCAN+U+rVV10", "program": "our DFT code", "energy_above_hull_meV_per_atom": 52, "magnetic_order": "antiferromagnetic"}, "notes_on_the_results": {"notes": ["The remaining notes are on the crystal's structure and ground state.", "The ground state's band edges weren't searched for again with spin–orbit coupling, so its gap with that may be too wide."]}, "run_times": {"this_property": ["Our DFT code, r²SCAN+U+rVV10 single point with density of states (26 atoms, 4×4×4 k-mesh, 8×8×8 k-mesh for the density of states, spin-polarised): 1.9 min on 16 vCPUs (AMD EPYC)."]}}